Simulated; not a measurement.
{"what": "The passage of one Zn atom through monolayer 1H-MoSe₂ with O in place of one Se of the upper face.", "series": ["Metals through monolayer 1H-MoSe₂ with O in place of one Se of the upper face (the metal changes)", "Zn through openings in monolayer 1H-MoSe₂ (the opening changes)", "Zn through sheets with O in place of one chalcogen of the upper face (the sheet changes)"], "method": "Plane-wave PAW DFT in our DFT code, with a smooth cutoff about 540 eV, Gaussian smearing of 0.01 eV, a dipole correction and a search for lower electronic states at each minimum and top. Structures, and every value that names no other method, are from r²SCAN+rVV10 on Γ alone, at its own lattice constant. The values of HSE06+rVV10, rev-vdW-DF2, RPBE are single points at those structures, and not their own minima or saddles. HSE06's rVV10 has our DFT code's own fitted damping. RPBE has no dispersion. Each value under energies includes the change that r²SCAN+rVV10 gave on a Γ-centred 3×3 k-mesh. The periodic cell is neutral, with one guest, and the sheet free-standing, with no substrate, metal film or field. Energies are static, with no zero-point or thermal terms, and with collinear spin and no spin–orbit coupling.", "search": "The learned potential PET-MAD-S 1.6 proposed the structures: it dropped the atom on up to ten spots of each face (or of one, where they're alike) and put it at 16 random places in the sheet, all within 2.5 Å of the defect's middle, and relaxed 14 ways through, of which 3 had their minima relaxed in DFT. The minima and tops given here were then relaxed in r²SCAN+rVV10, with every atom free and the cell fixed, the tops by a climbing elastic band. The atom was also dropped into the widest channel in r²SCAN+rVV10 itself. The path is the lowest over all those hops, which may be joined through copies by symmetry. Hops that looked far lower than the highest weren't climbed. No path was tried on which the atom stays behind in place of one of the sheet's, so a lower route may exist.", "lab_check": "The barriers are unchecked, as we found no measured one for a metal's passage through a known opening. Against related measurements, mostly on supported sheets or bulk crystals, r²SCAN+rVV10 missed two of our marks. Taking a top under the free atom's energy plus 0.3 eV as passable, it gave 4 of 5 reported outcomes (3 of them inferred with DFT's help), but not the only one that was blocked, Au at bilayer silica. For K on graphene it gave a binding 46% (0.46 eV) stronger, and a height just over 7% lower, than those on graphite, against marks of 25% and 7%. It met our marks on 6 bond lengths in graphene's holes (1.2% off on average; 4 are EXAFS fits of N-doped carbon powders) and on adatoms' sites and magnetism (5 of 6 right, but not Co's site).", "known_errors": "The search can miss a lower path or minimum. A second one, with other random starts and twice the effort, moved 5 of 58 random cases' barriers by over 0.1 eV: one down by 0.4 eV (53%), and four up by 8 to 14%. Another learned potential led DFT to a barrier over 0.1 eV lower in 2 of 27 (by 4 to 5%), and to such a deeper minimum in 1 of 28 (by 7% of its binding). Cells about twice as large moved 10 barriers by 0.05 eV on average (1.5% of their mean, but 45% of the smallest), and their binding energies by up to 7%, though the cases that depend most on the k-mesh weren't among them. In 4 cases VASP, on the same structures, differed by up to 0.02 eV in the barrier (at most 8%) and up to 0.13 eV in the binding energy (29% of that one).", "definitions": "A minimum counts if the guest has pulled none of the sheet's atoms from its place and lies within 3.3 Å of the defect's axis, or else only where no other was found. A landing is the lowest such one that an atom dropped from that side relaxed into, which can lie within the sheet, or at which the proposed paths stopped at over 2.2 Å from the middle on that side, if the way from there has the same top. A barrier is the path's top over that landing, so it leaves out the energy to get away again afterwards. The binding energy is the free atom's and the empty sheet's, less that of the deepest minimum that counts, which needn't lie on the path. A height is over the sheet's middle plane, as that lies about the atom. The solid metal is hcp Zn.", "empty_sheet": {"cell": "Mo27Se53O1", "unstrained_lattice_constant_A": 3.304, "faces_are_alike": false, "widest_straight_channel_radius_to_the_nuclei_A": 1.83, "cell_moment_muB": {"r²SCAN+rVV10": 0.0, "HSE06+rVV10": 0.0, "rev-vdW-DF2": 0.0, "RPBE": 0.0}, "highest_filled_and_lowest_empty_level_from_the_upper_vacuum_eV": {"r²SCAN+rVV10": [-5.63, -4.09], "HSE06+rVV10": [-5.86, -3.95]}, "about": "This is the lowest form that was found from starts near the plain cut. One whose atoms have hopped to other sites could be lower.", "largest_move_as_the_opening_relaxed_A": 0.25}, "free_atom_moment_muB": {"r²SCAN+rVV10": 0.0, "HSE06+rVV10": 0.0, "rev-vdW-DF2": 0.0, "RPBE": 0.0}, "energies": {"barrier_from_above_eV": {"r²SCAN+rVV10": 3.52, "HSE06+rVV10": 3.27, "rev-vdW-DF2": 3.92, "RPBE": 4.07}, "barrier_from_below_eV": {"r²SCAN+rVV10": 3.24, "HSE06+rVV10": 3.05, "rev-vdW-DF2": 3.76, "RPBE": 4.14}, "binding_energy_eV": {"r²SCAN+rVV10": 0.47, "HSE06+rVV10": 0.44, "rev-vdW-DF2": 0.31, "RPBE": -0.21}, "top_over_the_free_atom_eV": {"r²SCAN+rVV10": 3.05, "HSE06+rVV10": 2.83, "rev-vdW-DF2": 3.61, "RPBE": 4.28}, "deepest_minimum_over_the_solid_metal_eV": {"r²SCAN+rVV10": 1.21}, "top_over_the_solid_metal_eV": {"r²SCAN+rVV10": 4.73}, "deepest_minimum_over_an_adatom_on_the_perfect_sheet_eV": {"r²SCAN+rVV10": -0.27, "HSE06+rVV10": -0.21, "rev-vdW-DF2": -0.16, "RPBE": 0.07}, "top_over_an_adatom_on_the_perfect_sheet_eV": {"r²SCAN+rVV10": 3.25, "HSE06+rVV10": 3.06, "rev-vdW-DF2": 3.76, "RPBE": 4.14}}, "agreement": {"barrier_from_above": "The 4 functionals span 0.80 eV (23% of r²SCAN+rVV10's value), and agree on the sign.", "binding_energy": "The 4 functionals span 0.68 eV (145% of r²SCAN+rVV10's value), and differ in sign.", "top_over_the_free_atom": "The 4 functionals span 1.45 eV (48% of r²SCAN+rVV10's value), and agree on the sign."}, "rates": {"about": "log₁₀ of the passages a second of an atom at the upper landing, by Arrhenius's law with an assumed, and not calculated, attempt frequency of 10¹³ per second. It leaves out getting away on the far side, and the atom's leaving by easier ways.", "at_100_C": {"r²SCAN+rVV10": -34.5, "HSE06+rVV10": -31.2, "rev-vdW-DF2": -39.9, "RPBE": -42.0, "spread_in_decades": 10.8}, "at_400_C": {"r²SCAN+rVV10": -13.4, "HSE06+rVV10": -11.5, "rev-vdW-DF2": -16.3, "RPBE": -17.5, "spread_in_decades": 6.0}}, "landing_from_above": {"height_A": 3.34, "nearest_neighbours_A": {"O": [2.24]}, "guest_hirshfeld_moment_muB": 0.0, "guest_bader_charge_e": 0.22, "largest_move_of_a_sheet_atom_A": 0.02, "cell_moment_muB": {"r²SCAN+rVV10": 0.0, "HSE06+rVV10": 0.0, "rev-vdW-DF2": 0.0, "RPBE": 0.0}, "highest_filled_and_lowest_empty_level_from_the_upper_vacuum_eV": {"r²SCAN+rVV10": [-5.4, -4.15], "HSE06+rVV10": [-5.52, -4.0]}}, "landing_from_below": {"height_A": -4.4, "nearest_neighbours_A": {"Se": [3.31, 3.31, 3.39]}, "guest_hirshfeld_moment_muB": 0.0, "guest_bader_charge_e": 0.07, "largest_move_of_a_sheet_atom_A": 0.02, "cell_moment_muB": {"r²SCAN+rVV10": 0.0, "HSE06+rVV10": 0.0, "rev-vdW-DF2": 0.0, "RPBE": 0.0}, "highest_filled_and_lowest_empty_level_from_the_upper_vacuum_eV": {"r²SCAN+rVV10": [-5.63, -4.09], "HSE06+rVV10": [-5.86, -3.96]}}, "top_of_the_path": {"height_A": -0.53, "nearest_neighbours_A": {"Se": [2.3, 2.35, 2.42], "Mo": [2.5, 2.54, 2.72]}, "guest_hirshfeld_moment_muB": 0.01, "guest_bader_charge_e": 0.46, "sheet_bonds_opened": ["Mo–Se from 2.54 to 3.51 Å", "Mo–Se from 2.52 to 4.28 Å"], "sheet_bonds_made": ["Mo–Se from 4.05 to 2.70 Å", "Mo–Se from 4.08 to 2.68 Å"], "largest_move_of_a_sheet_atom_A": 1.39, "cell_moment_muB": {"r²SCAN+rVV10": 0.0, "HSE06+rVV10": 0.0, "rev-vdW-DF2": 0.0, "RPBE": 0.0}, "highest_filled_and_lowest_empty_level_from_the_upper_vacuum_eV": {"r²SCAN+rVV10": [-5.03, -4.67], "HSE06+rVV10": [-5.38, -4.6]}, "energy_of_bending_the_sheet_alone_eV": 5.02}, "path": {"about": "From above to below, in r²SCAN+rVV10, without the finer mesh. Energies count from the landing from above, and the images' include the smearing's entropy.", "steps": [{"minimum_eV": 0.0, "height_A": 3.34, "nearest_neighbours_A": {"O": [2.24]}}, {"hop": "climbed", "top_eV": 3.49, "images_height_A": [3.34, 2.32, 1.45, -0.53, -1.16, -1.85, -3.21, -4.5, -4.34], "images_eV": [0.0, 1.97, 3.07, 3.5, 3.43, 2.93, 0.88, 0.31, 0.27], "images_cell_moment_muB": [0, 0, 0, 0, 0, 0, 0, 0, 0]}, {"minimum_eV": 0.27, "height_A": -4.34, "nearest_neighbours_A": {"Se": [3.31, 3.31, 3.32]}}, {"hop": "not climbed, as it looked far lower than the highest"}, {"minimum_eV": 0.28, "height_A": -4.4, "nearest_neighbours_A": {"Se": [3.31, 3.31, 3.39]}}], "crosses_this_far_from_the_axis_A": 3.1, "higher_paths_tops_eV": [3.85, 3.86]}, "structures": {"about": "Cartesian positions in Å, from r²SCAN+rVV10, of the guest and of 24 of the sheet's atoms about its way.", "cell": [[14.866, 8.583, 0.0], [-14.866, 8.583, 0.0], [0.0, 0.0, 17.0]], "empty": ["Mo 3.28 -1.89 -0.03", "Mo 1.55 0.89 -0.09", "Se 3.20 0.01 1.62", "Se 3.30 0.01 -1.68", "Mo -1.55 0.89 -0.10", "O 0.00 0.00 0.93", "Se 0.00 0.00 -1.90", "Se -1.61 2.77 1.62", "Se -1.66 2.85 -1.68", "Se 1.61 2.77 1.62", "Se 1.66 2.85 -1.68", "Mo -1.63 -4.75 0.00", "Se 0.00 -5.70 1.67", "Se 0.00 -5.73 -1.65", "Mo -3.28 -1.90 -0.03", "Se -1.59 -2.78 1.62", "Se -1.64 -2.86 -1.68", "Mo 1.63 -4.75 0.00", "Mo 0.00 -1.78 -0.10", "Se 1.59 -2.78 1.62", "Se 1.64 -2.86 -1.68", "Se -4.92 -2.84 1.66", "Se -3.20 0.01 1.62", "Se -3.30 0.01 -1.68"], "landing_from_above": ["Zn 0.00 0.00 3.19", "Mo 3.28 -1.89 -0.02", "Mo 1.55 0.90 -0.10", "Se 3.20 0.01 1.63", "Se 3.30 0.01 -1.69", "Mo -1.55 0.90 -0.10", "O 0.00 0.00 0.95", "Se 0.00 0.00 -1.90", "Se -1.61 2.77 1.63", "Se -1.66 2.85 -1.69", "Se 1.61 2.77 1.63", "Se 1.66 2.85 -1.69", "Mo -1.63 -4.75 0.00", "Se 0.00 -5.70 1.67", "Se 0.00 -5.73 -1.65", "Mo -3.28 -1.89 -0.02", "Se -1.59 -2.78 1.63", "Se -1.64 -2.86 -1.69", "Mo 1.63 -4.75 0.00", "Mo 0.00 -1.79 -0.10", "Se 1.59 -2.78 1.63", "Se 1.64 -2.87 -1.69", "Se -4.92 -2.84 1.66", "Se -3.20 0.01 1.63", "Se -3.30 0.01 -1.69"], "landing_from_below": ["Zn 0.00 -2.20 -4.48", "Mo 3.28 -1.89 -0.03", "Mo 1.55 0.89 -0.10", "Se 3.20 0.01 1.62", "Se 3.30 0.02 -1.69", "Mo -1.55 0.89 -0.10", "O 0.00 -0.01 0.92", "Se 0.00 0.01 -1.92", "Se -1.61 2.77 1.62", "Se -1.66 2.85 -1.68", "Se 1.61 2.77 1.62", "Se 1.66 2.85 -1.68", "Mo -1.63 -4.75 0.00", "Se 0.00 -5.70 1.67", "Se 0.00 -5.73 -1.65", "Mo -3.28 -1.89 -0.03", "Se -1.59 -2.77 1.61", "Se -1.65 -2.87 -1.69", "Mo 1.63 -4.75 0.00", "Mo 0.00 -1.79 -0.11", "Se 1.59 -2.77 1.61", "Se 1.65 -2.87 -1.69", "Se -4.92 -2.84 1.66", "Se -3.20 0.01 1.62", "Se -3.30 0.02 -1.69"], "top_of_the_path": ["Zn -0.19 -3.10 -0.68", "Mo 3.54 -2.11 0.05", "Mo 1.50 1.38 -0.08", "Se 3.05 -0.04 1.60", "Se 3.14 -0.03 -1.56", "Mo -1.59 0.99 -0.08", "O 0.08 0.30 0.97", "Se 0.01 0.17 -1.89", "Se -1.63 2.83 1.64", "Se -1.67 2.93 -1.67", "Se 1.58 3.01 1.75", "Se 1.65 3.13 -1.78", "Mo -1.82 -4.92 -0.14", "Se -0.07 -5.73 1.57", "Se -0.02 -5.83 -1.72", "Mo -3.39 -1.89 -0.17", "Se -1.54 -2.80 1.31", "Se -2.04 -3.05 -2.06", "Mo 1.72 -4.91 -0.05", "Mo 1.18 -1.05 -0.06", "Se 1.71 -2.93 1.62", "Se 1.89 -2.96 -1.74", "Se -4.90 -2.87 1.61", "Se -3.19 -0.05 1.57", "Se -3.28 0.05 -1.73"]}, "run_times": ["relaxation with r²SCAN+rVV10 in our DFT code (3 atoms): 7 s on 8 vCPUs (AMD EPYC).", "starting structures, relaxed by the learned potential PET-MAD-S 1.6 (81 atoms): 52 s on 4 vCPUs (AMD EPYC).", "r²SCAN+rVV10 relaxations in our DFT code, with searches for lower electronic states, 14 runs (81 to 82 atoms): 172 to 1,245 s each on 16 vCPUs (AMD EPYC, AMD EPYC 9755, Intel Xeon).", "a search for resting places and paths, by the learned potential PET-MAD-S 1.6 (82 atoms): 1,301 s on 8 vCPUs (AMD EPYC).", "r²SCAN+rVV10 climbing elastic band in our DFT code, with a search for lower electronic states at its top, 4 runs (82 atoms): 1,713 to 8,443 s each on 16 vCPUs (AMD EPYC, Intel Xeon).", "single points in our DFT code, with searches for lower electronic states, by r²SCAN+rVV10, rev-vdW-DF2, RPBE, 5 runs (1 to 82 atoms): 28 to 2,660 s each on 16 vCPUs (AMD EPYC, AMD EPYC 9755, Intel Xeon).", "HSE06+rVV10 single point in our DFT code, started from r²SCAN+rVV10's, with searches for lower electronic states, 3 runs (82 atoms): 56 to 115 s each on one H100.", "single points in our DFT code, with searches for lower electronic states, by r²SCAN+rVV10 (81 atoms): 440 s on 16 vCPUs (AMD EPYC).", "HSE06+rVV10 single point in our DFT code, started from r²SCAN+rVV10's, with searches for lower electronic states, 2 runs (1 to 81 atoms): 15 to 54 s each on one H200.", "r²SCAN+rVV10 relaxation of the solid metal in our DFT code (2 atoms): 17 s on 8 vCPUs (AMD EPYC)."]}